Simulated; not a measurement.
{"formula": "W2MoTe4Se2", "space_group": "P3m1", "property": "electric field gradients and quadrupole couplings", "method": {"name": "r²SCAN+rVV10", "program": "dft", "known_error": "In our tests on 74 crystals, 83 quadrupole couplings of various elements lay typically 10% from the measured ones, and within 25% four times in five, though small ones can be far off."}, "notes": ["The gradients are for atoms at rest. Vzz is the tensor's principal value of largest size. A coupling is the size of eQVzz/h, for the isotope's tabulated quadrupole moment Q (Stone, IAEA, INDC(NDS)-0833, 2021). A site's number counts its element's sites in the structure's order.", "Spin–orbit coupling is left out, which can move the gradients at and beside W and Te. In our tests it moved some heavy elements' by next to nothing, and Bi's in Bi₂Se₃ by over half.", "We haven't compared a gradient at W1 and W2 with measurement, so the known error doesn't cover it.", "The remaining notes are on the crystal's structure and ground state.", "With spin–orbit coupling a gap in r²SCAN+rVV10 is usually too narrow, so it needn't be nearer the real one than the gap without."], "caution": "The crystal's structure or ground state is in some doubt; see the notes after the results.", "values": {"sites": {"W1": {"Vzz_1e21_V_per_m2": -16.3, "asymmetry": 0.0}, "W2": {"Vzz_1e21_V_per_m2": -16.4, "asymmetry": 0.0}, "Mo": {"Vzz_1e21_V_per_m2": -8.88, "asymmetry": 0.0, "Vzz_axis": "along c", "isotope": "95Mo", "quadrupole_coupling_size_MHz": 4.73, "highest_NQR_line_MHz": 1.42}, "Te1": {"Vzz_1e21_V_per_m2": -15.6, "asymmetry": 0.0}, "Te2": {"Vzz_1e21_V_per_m2": -15.7, "asymmetry": 0.0}, "Te3": {"Vzz_1e21_V_per_m2": -15.6, "asymmetry": 0.0}, "Te4": {"Vzz_1e21_V_per_m2": -16.4, "asymmetry": 0.0}, "Se1": {"Vzz_1e21_V_per_m2": -11.3, "asymmetry": 0.0}, "Se2": {"Vzz_1e21_V_per_m2": -12.0, "asymmetry": 0.0}}}, "structure": {"cell": {"a": 3.457, "c": 21.425}, "sites": [["W", "1a", 0, 0, 0], ["W", "1b", "1/3", "2/3", 0.3355], ["Mo", "1a", 0, 0, 0.6521], ["Te", "1a", 0, 0, 0.2499], ["Te", "1a", 0, 0, 0.421], ["Te", "1b", "1/3", "2/3", 0.0855], ["Te", "1b", "1/3", "2/3", 0.9145], ["Se", "1b", "1/3", "2/3", 0.5769], ["Se", "1b", "1/3", "2/3", 0.7272]], "relaxed_in": "r²SCAN+rVV10", "starting_structure": "a calculated one from the Alexandria database"}, "ground_state": {"method": "r²SCAN+rVV10", "program": "dft", "energy_above_hull_meV_per_atom": 75, "magnetic_order": "none"}, "notes_on_the_results": {"notes": ["By Löwdin's projections, Mo's d orbitals hold 5.17 electrons, and dxy + dx²−y² − (dxz + dyz)/2 − dz² is −0.04, with z along the axis of Vzz. These counts move charge from anions to cations, so they compare only between sites with like neighbours, and to about 0.03 electron. A positive imbalance makes Vzz more positive, but uneven p orbitals, which aren't counted, often outweigh it.", "The remaining notes are on the crystal's structure and ground state.", "Another structure of this formula, one from the Materials Project in space group P3m1 too but with its atoms arranged differently, lies 23 meV per atom below the crystal.", "In r²SCAN+rVV10, a gap as narrow as this crystal's is often half the real one, or less.", "Spin–orbit coupling takes the ground state's density of states at the Fermi level from 0.00 to 0.02 per eV per atom."]}, "run_times": {"this_property": ["r²SCAN+rVV10 single point with electric field gradients (9 atoms, 225 k-points): 39 s on 4 vCPUs (Intel Xeon).", "r²SCAN+rVV10 single point (9 atoms, 225 k-points): 50 s on 4 vCPUs (Intel Xeon).", "Together these used 5.9 vCPU-minutes."]}}